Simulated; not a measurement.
{"series": "Wet etching by water, with 3 further water molecules: Si–NHSiH₃, with NH₂ or OSiH₃ on the centre", "what_changes": "the number of OSiH₃ groups on the centre", "about": "These values are gathered from the members' own records, and the series may have further members that aren't given here. A pair of members is compared in the methods that have both. The methods disagree on it if two put it in opposite orders, each by more than any stated margin, and it's otherwise too close to tell if one is within that margin. Signs are counted likewise. A percentage is null where the mean size is within the margin. Agreement between methods doesn't show that they're right.", "quantities": [{"quantity": "the free-energy barrier at 25 °C, in kJ/mol, as the largest rise from the separate reactants, their complex or an intermediate", "methods_and_checks": ["Each cluster is a free molecule, whose name gives the bond that breaks after a dash, or as atoms 1 and 2 of its SMILES, and one step's rate isn't a film's etch rate. The functionals' values are def2-TZVPD single points by PySCF 2.15.1, in SMD water unless another continuum is named, on B3LYP-D4's structures, which a learned potential proposed, and with B3LYP-D4's vibrations. Any CCSD(T) is Psi4 1.11's DLPNO, with MP2's correction to the basis limit and ωB97M-V's solvation. The separate reactants are the cluster alone, and the etchant with its waters, each at 1 mol/L but for water, which is pure. Every method's barrier is along the path whose top is the lowest found by ωB97M-V, though it may start from a minimum beside that path, and every method's highest free energy is on that same path, which needn't be the lowest by the other methods. These calculations missed their check against measurements. ωB97M-V's barriers are 13 kJ/mol (17%) off on average for molecules in water, and order 49 of 53 clearly different pairs rightly, but its differences are about as far off as the measured ones are large. Against films' etch rates it's 27 kJ/mol (30%) off for Si, Ge and their compounds, and 44 (54%) too low for metals' oxides. It orders only 24 of 35 clear pairs of films rightly, and wrongly makes nitride faster than silica in dilute HF, and Ge slower than Si in H₂O₂."], "members": [{"member": "Si(NH₂)₃–NHSiH₃", "note": "Associative.", "ωB97M-V": 77.1, "PBE0-D3(BJ)": 71.1, "r²SCAN-D4": 64.7, "LC-ωPBE-D3(BJ)": 73.9, "CCSD(T)": 85.9, "ωB97M-V in C-PCM": 80.5}, {"member": "Si(OSiH₃)(NH₂)₂–NHSiH₃", "note": "Associative.", "ωB97M-V": 83.7, "PBE0-D3(BJ)": 74.7, "r²SCAN-D4": 69.4, "LC-ωPBE-D3(BJ)": 79.4, "ωB97M-V in C-PCM": 86.5}, {"member": "Si(OSiH₃)₂(NH₂)–NHSiH₃", "note": "Associative.", "ωB97M-V": 86.8, "PBE0-D3(BJ)": 77.4, "r²SCAN-D4": 66.7, "LC-ωPBE-D3(BJ)": 82.6, "ωB97M-V in C-PCM": 93.7}, {"member": "Si(OSiH₃)₃–NHSiH₃", "note": "Associative.", "ωB97M-V": 81.1, "PBE0-D3(BJ)": 77.5, "r²SCAN-D4": 70.0, "LC-ωPBE-D3(BJ)": 77.6, "ωB97M-V in C-PCM": 91.2}], "agreement": {"margin": 4.0, "all methods": {"on_each_member's_sign": {"agree": 4, "disagree": 0}, "on_each_pair's_order": {"agree": 0, "disagree": 0, "too_close_to_tell": 6}}, "PBE0-D3(BJ) against ωB97M-V": {"on_each_member's_sign": {"agree": 4, "disagree": 0}, "on_each_pair's_order": {"agree": 1, "disagree": 0, "too_close_to_tell": 5}, "mean_difference": -7.0, "mean_absolute_difference_as_percent_of_the_mean_size": 8.5, "mean_absolute_difference_in_changes_between_members_as_percent_of_their_mean_size": 64.4}, "r²SCAN-D4 against ωB97M-V": {"on_each_member's_sign": {"agree": 4, "disagree": 0}, "on_each_pair's_order": {"agree": 1, "disagree": 0, "too_close_to_tell": 5}, "mean_difference": -14.5, "mean_absolute_difference_as_percent_of_the_mean_size": 17.6, "mean_absolute_difference_in_changes_between_members_as_percent_of_their_mean_size": 91.2}, "LC-ωPBE-D3(BJ) against ωB97M-V": {"on_each_member's_sign": {"agree": 4, "disagree": 0}, "on_each_pair's_order": {"agree": 3, "disagree": 0, "too_close_to_tell": 3}, "mean_difference": -3.8, "mean_absolute_difference_as_percent_of_the_mean_size": 4.6, "mean_absolute_difference_in_changes_between_members_as_percent_of_their_mean_size": 12.6}, "ωB97M-V in C-PCM against ωB97M-V": {"on_each_member's_sign": {"agree": 4, "disagree": 0}, "on_each_pair's_order": {"agree": 2, "disagree": 0, "too_close_to_tell": 4}, "mean_difference": 5.8, "mean_absolute_difference_as_percent_of_the_mean_size": 7.1, "mean_absolute_difference_in_changes_between_members_as_percent_of_their_mean_size": 80.1}}}, {"quantity": "the path's highest free energy above the separate reactants at 25 °C, in kJ/mol", "methods_and_checks": ["Each cluster is a free molecule, whose name gives the bond that breaks after a dash, or as atoms 1 and 2 of its SMILES, and one step's rate isn't a film's etch rate. The functionals' values are def2-TZVPD single points by PySCF 2.15.1, in SMD water unless another continuum is named, on B3LYP-D4's structures, which a learned potential proposed, and with B3LYP-D4's vibrations. Any CCSD(T) is Psi4 1.11's DLPNO, with MP2's correction to the basis limit and ωB97M-V's solvation. The separate reactants are the cluster alone, and the etchant with its waters, each at 1 mol/L but for water, which is pure. Every method's barrier is along the path whose top is the lowest found by ωB97M-V, though it may start from a minimum beside that path, and every method's highest free energy is on that same path, which needn't be the lowest by the other methods. These calculations missed their check against measurements. ωB97M-V's barriers are 13 kJ/mol (17%) off on average for molecules in water, and order 49 of 53 clearly different pairs rightly, but its differences are about as far off as the measured ones are large. Against films' etch rates it's 27 kJ/mol (30%) off for Si, Ge and their compounds, and 44 (54%) too low for metals' oxides. It orders only 24 of 35 clear pairs of films rightly, and wrongly makes nitride faster than silica in dilute HF, and Ge slower than Si in H₂O₂."], "members": [{"member": "Si(NH₂)₃–NHSiH₃", "ωB97M-V": 77.1, "PBE0-D3(BJ)": 71.1, "r²SCAN-D4": 64.7, "LC-ωPBE-D3(BJ)": 73.9, "CCSD(T)": 85.9, "ωB97M-V in C-PCM": 80.5}, {"member": "Si(OSiH₃)(NH₂)₂–NHSiH₃", "ωB97M-V": 83.7, "PBE0-D3(BJ)": 74.7, "r²SCAN-D4": 69.4, "LC-ωPBE-D3(BJ)": 79.4, "ωB97M-V in C-PCM": 86.5}, {"member": "Si(OSiH₃)₂(NH₂)–NHSiH₃", "ωB97M-V": 86.8, "PBE0-D3(BJ)": 77.4, "r²SCAN-D4": 66.7, "LC-ωPBE-D3(BJ)": 82.6, "ωB97M-V in C-PCM": 93.7}, {"member": "Si(OSiH₃)₃–NHSiH₃", "ωB97M-V": 81.1, "PBE0-D3(BJ)": 77.5, "r²SCAN-D4": 70.0, "LC-ωPBE-D3(BJ)": 77.6, "ωB97M-V in C-PCM": 91.2}], "agreement": {"margin": 4.0, "all methods": {"on_each_member's_sign": {"agree": 4, "disagree": 0}, "on_each_pair's_order": {"agree": 0, "disagree": 0, "too_close_to_tell": 6}}, "PBE0-D3(BJ) against ωB97M-V": {"on_each_member's_sign": {"agree": 4, "disagree": 0}, "on_each_pair's_order": {"agree": 1, "disagree": 0, "too_close_to_tell": 5}, "mean_difference": -7.0, "mean_absolute_difference_as_percent_of_the_mean_size": 8.5, "mean_absolute_difference_in_changes_between_members_as_percent_of_their_mean_size": 64.4}, "r²SCAN-D4 against ωB97M-V": {"on_each_member's_sign": {"agree": 4, "disagree": 0}, "on_each_pair's_order": {"agree": 1, "disagree": 0, "too_close_to_tell": 5}, "mean_difference": -14.5, "mean_absolute_difference_as_percent_of_the_mean_size": 17.6, "mean_absolute_difference_in_changes_between_members_as_percent_of_their_mean_size": 91.2}, "LC-ωPBE-D3(BJ) against ωB97M-V": {"on_each_member's_sign": {"agree": 4, "disagree": 0}, "on_each_pair's_order": {"agree": 3, "disagree": 0, "too_close_to_tell": 3}, "mean_difference": -3.8, "mean_absolute_difference_as_percent_of_the_mean_size": 4.6, "mean_absolute_difference_in_changes_between_members_as_percent_of_their_mean_size": 12.6}, "ωB97M-V in C-PCM against ωB97M-V": {"on_each_member's_sign": {"agree": 4, "disagree": 0}, "on_each_pair's_order": {"agree": 2, "disagree": 0, "too_close_to_tell": 4}, "mean_difference": 5.8, "mean_absolute_difference_as_percent_of_the_mean_size": 7.1, "mean_absolute_difference_in_changes_between_members_as_percent_of_their_mean_size": 80.1}}}, {"quantity": "the free energy of the whole reaction with the neutral reagent, between separate molecules with no explicit water at 25 °C, in kJ/mol", "methods_and_checks": ["Each cluster is a free molecule, whose name gives the bond that breaks after a dash, or as atoms 1 and 2 of its SMILES, and one step's rate isn't a film's etch rate. The functionals' values are def2-TZVPD single points by PySCF 2.15.1, in SMD water unless another continuum is named, on B3LYP-D4's structures, which a learned potential proposed, and with B3LYP-D4's vibrations. Any CCSD(T) is Psi4 1.11's DLPNO, with MP2's correction to the basis limit and ωB97M-V's solvation. The separate reactants are the cluster alone, and the etchant with its waters, each at 1 mol/L but for water, which is pure.", "Against eight measured equilibria, ωB97M-V's net reactions are 28 kJ/mol (109%) too favourable for the four in which HF replaces a borate's OH, and 6 (47%) off on average for the rest."], "members": [{"member": "Si(NH₂)₃–NHSiH₃", "ωB97M-V": -40.0, "PBE0-D3(BJ)": -36.6, "r²SCAN-D4": -42.0, "LC-ωPBE-D3(BJ)": -35.9, "CCSD(T)": -38.2, "ωB97M-V in C-PCM": -43.5}, {"member": "Si(OSiH₃)(NH₂)₂–NHSiH₃", "ωB97M-V": -36.8, "PBE0-D3(BJ)": -33.4, "r²SCAN-D4": -39.3, "LC-ωPBE-D3(BJ)": -31.8, "CCSD(T)": -35.8, "ωB97M-V in C-PCM": -39.9}, {"member": "Si(OSiH₃)₂(NH₂)–NHSiH₃", "ωB97M-V": -33.4, "PBE0-D3(BJ)": -29.7, "r²SCAN-D4": -36.4, "LC-ωPBE-D3(BJ)": -27.2, "CCSD(T)": -32.9, "ωB97M-V in C-PCM": -37.7}, {"member": "Si(OSiH₃)₃–NHSiH₃", "ωB97M-V": -34.3, "PBE0-D3(BJ)": -31.2, "r²SCAN-D4": -37.1, "LC-ωPBE-D3(BJ)": -28.9, "CCSD(T)": -34.4, "ωB97M-V in C-PCM": -38.7}], "agreement": {"margin": 4.0, "all methods": {"on_each_member's_sign": {"agree": 4, "disagree": 0}, "on_each_pair's_order": {"agree": 1, "disagree": 0, "too_close_to_tell": 5}}, "PBE0-D3(BJ) against ωB97M-V": {"on_each_member's_sign": {"agree": 4, "disagree": 0}, "on_each_pair's_order": {"agree": 2, "disagree": 0, "too_close_to_tell": 4}, "mean_difference": 3.4, "mean_absolute_difference_as_percent_of_the_mean_size": 9.4, "mean_absolute_difference_in_changes_between_members_as_percent_of_their_mean_size": null}, "r²SCAN-D4 against ωB97M-V": {"on_each_member's_sign": {"agree": 4, "disagree": 0}, "on_each_pair's_order": {"agree": 2, "disagree": 0, "too_close_to_tell": 4}, "mean_difference": -2.58, "mean_absolute_difference_as_percent_of_the_mean_size": 7.1, "mean_absolute_difference_in_changes_between_members_as_percent_of_their_mean_size": null}, "LC-ωPBE-D3(BJ) against ωB97M-V": {"on_each_member's_sign": {"agree": 4, "disagree": 0}, "on_each_pair's_order": {"agree": 2, "disagree": 0, "too_close_to_tell": 4}, "mean_difference": 5.17, "mean_absolute_difference_as_percent_of_the_mean_size": 14.3, "mean_absolute_difference_in_changes_between_members_as_percent_of_their_mean_size": null}, "CCSD(T) against ωB97M-V": {"on_each_member's_sign": {"agree": 4, "disagree": 0}, "on_each_pair's_order": {"agree": 1, "disagree": 0, "too_close_to_tell": 5}, "mean_difference": 0.8, "mean_absolute_difference_as_percent_of_the_mean_size": 2.4, "mean_absolute_difference_in_changes_between_members_as_percent_of_their_mean_size": null}, "ωB97M-V in C-PCM against ωB97M-V": {"on_each_member's_sign": {"agree": 4, "disagree": 0}, "on_each_pair's_order": {"agree": 2, "disagree": 0, "too_close_to_tell": 4}, "mean_difference": -3.83, "mean_absolute_difference_as_percent_of_the_mean_size": 10.6, "mean_absolute_difference_in_changes_between_members_as_percent_of_their_mean_size": null}}}]}